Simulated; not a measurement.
{"formula": "KBe2(BO3)F2", "space_group": "R32", "property": "electronic permittivity and Born charges", "method": {"name": "HSE06 perturbation theory, with the ions held, on the structure from r²SCAN", "program": "dft", "known_error": "In our tests of HSE06 on 19 crystals without moments, the electronic permittivity was typically 2% from the measured one, and at worst 35% too low."}, "notes": ["The indices and the reflectance, at normal incidence, hold well below the gap and above the vibrations, and the polarisability is by Clausius and Mossotti's relation. A single permittivity is a mean over directions, and the single index and the reflectance follow from the mean electronic permittivity. The principal indices are listed lowest first, and the birefringence is their spread.", "Tensors have x along a and y in the plane of a and b, and a Born tensor is that of the atom at its site's listed position, with a row for each direction of the field.", "The structure's stability wasn't tested in HSE06.", "The remaining notes are on the crystal's structure and ground state.", "The gap in r²SCAN is typically 20 to 30% too narrow, by our tests."], "values": {"electronic_permittivity": 2.11, "refractive_index": 1.45, "principal_refractive_indices": [1.398, 1.48, 1.48], "birefringence": 0.082, "reflectance_below_the_gap": 0.034, "electronic_polarisability_Å3_per_formula_unit": 6.77, "electronic_permittivity_tensor": [[2.19, 0, 0], [0, 2.19, 0], [0, 0, 1.95]], "born_charges_e": [{"site": "K", "mean": 1.19, "tensor": [[1.19, 0, 0], [0, 1.19, 0], [0, 0, 1.21]]}, {"site": "Be", "mean": 1.8, "tensor": [[1.91, -0.14, 0], [0.14, 1.91, 0], [0, 0, 1.6]]}, {"site": "B", "mean": 2.04, "tensor": [[2.72, 0, 0], [0, 2.72, 0], [0, 0, 0.67]]}, {"site": "O", "mean": -1.59, "tensor": [[-2.33, 0, 0], [0, -1.62, -0.2], [0, -0.19, -0.83]]}, {"site": "F", "mean": -1.03, "tensor": [[-0.9, 0.03, 0], [-0.03, -0.9, 0], [0, 0, -1.29]]}]}, "measured": ["The measured refractive index is 1.404, for light of 400 nm polarised along c (quoted by Kang et al., arXiv:2012.07260, 2020).", "The measured refractive index is 1.492, for light of 400 nm polarised in the basal plane (quoted by Kang et al., arXiv:2012.07260, 2020).", "The measured birefringence is about 0.088 (quoted by Kang and Lin, Light: Science & Applications, 2022).", "An index that is measured with visible or near-infrared light lies above its long-wavelength limit, and the more so the nearer the light is to the gap.", "Measured: refractive index 1.41 (at 400 nm, along c).", "Measured: refractive index 1.406 (single crystal, at 589.3 nm, along c, oil immersion).", "Measured: size of the birefringence 0.08 (single crystal, at 200 nm).", "Measured: size of the birefringence 0.0848 (single crystal, at 546 nm)."], "structure": {"cell": {"a": 4.425, "c": 18.535}, "sites": [["K", "3a", 0, 0, 0], ["Be", "6c", 0, 0, 0.1976], ["B", "3b", 0, 0, 0.5], ["O", "9e", 0.6906, 0, 0.5], ["F", "6c", 0, 0, 0.2797]], "relaxed_in": "r²SCAN", "starting_structure": "a measured one from the Crystallography Open Database"}, "ground_state": {"method": "r²SCAN", "program": "dft", "energy_above_hull_meV_per_atom": 0, "magnetic_order": "none"}, "run_times": {"this_property": ["HSE06 single point (9 atoms, 25 k-points): 5 s on 16 vCPUs (AMD EPYC).", "HSE06 DFPT permittivity and Born charges with their ground state (9 atoms, 25 k-points, further k-points of its own for the field's response): 15 s on 16 vCPUs (AMD EPYC).", "Together these used 5.3 vCPU-minutes."]}}